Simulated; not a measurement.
{"formula": "Tl4InCl5", "space_group": "I4", "property": "relaxed structure and formation energy", "method": {"name": "r²SCAN+rVV10", "program": "our DFT code"}, "notes": ["The values with spin–orbit coupling rest on a further run, with no atom moved. All the others leave it out. In our tests on six compounds, our DFT code and VASP differed by 0.01 eV per atom on average in the coupling's effect on the formation energy.", "The hull is built from a list of measured and predicted phases of these elements, in the same method. Most of those were relaxed by a learned potential and then loosely by DFT, which in a few left the potential's cell as it was.", "Without spin–orbit coupling, which lowers free atoms of Tl, Pb, Bi and Po, the cohesive energy is too high.", "A label such as Cl1 counts that element's sites, in the structure's order.", "The formation energy is relative to hcp Tl, fcc In and Cl₂ molecules.", "Our list of phases has no other structure of this formula, so none was compared.", "Without spin–orbit coupling, the gap in r²SCAN+rVV10 of a halide of Tl or Pb is typically about 10% too narrow.", "With spin–orbit coupling a gap in r²SCAN+rVV10 is usually too narrow, so it needn't be nearer the real one than the gap without."], "caution": "Some of these results are doubtful; see the notes after them.", "values": {"formation_energy_eV_per_atom": -1.138, "energy_above_hull_meV_per_atom": 43, "cohesive_energy_eV_per_atom": 3.0, "band_gap_eV": 2.39, "gap_is_direct": true, "least_direct_gap_eV": 2.39, "density_g_per_cm3": 5.97, "volume_Å3_per_atom": 30.86, "magnetic_order": "none", "formation_energy_with_spin_orbit_eV_per_atom": -1.066, "band_gap_with_spin_orbit_eV": 2.22, "least_direct_gap_with_spin_orbit_eV": 2.23, "dimensions_of_bonding": 3, "is_polar": true, "nearest_neighbours_Å": {"In–Cl": 2.63, "Tl–Cl": 3.1}, "neighbours": {"Tl": "6 Cl at 3.10 to 3.24 Å [TlCl₆ octahedron, angles 70 to 113°]", "In": "5 Cl (1 at 2.63 and 4 at 3.14 Å)", "Cl1": "1 In at 2.63 Å and 4 Tl at 3.20 Å", "Cl2": "5 Tl at 3.10 to 3.24 Å and 1 In at 3.14 Å"}, "shortest_distances_of_other_pairs_Å": {"Tl–In": 3.97}, "lowest_mixture_of_other_formulas": [{"formula": "TlCl", "space_group": "Pm-3m", "share_of_atoms": 0.6, "formation_energy_eV_per_atom": -1.214, "structure_is_from": "the Materials Project"}, {"formula": "Tl3InCl6", "space_group": "P4_2/m", "share_of_atoms": 0.333, "formation_energy_eV_per_atom": -1.358, "structure_is_by_analogy": true}, {"formula": "In", "share_of_atoms": 0.067}], "energy_above_that_mixture_meV_per_atom": 43}, "structure": {"cell": {"a": 9.791, "c": 6.437}, "sites": [["Tl", "8c", 0.0971, 0.2876, 0], ["In", "2a", 0, 0, 0.4087], ["Cl", "2a", 0, 0, 0.817], ["Cl", "8c", 0.0881, 0.3018, 0.5034]], "relaxed_in": "r²SCAN+rVV10", "before_relaxation": {"source": "a calculated one from the Alexandria database", "space_group": "I4", "cell": {"a": 10.258, "c": 6.507}, "sites": [["Tl", "8c", 0.0997, 0.3, 0], ["In", "2a", 0, 0, 0.4962], ["Cl", "2a", 0, 0, 0.9583], ["Cl", "8c", 0.0992, 0.2989, 0.5027]]}}, "notes_on_the_results": {"notes": ["DFT reaches this structure both by itself and after a learned potential has taken the relaxation's first steps. No distortion of lower symmetry was looked for, except any that an order of spins or orbitals brings, so the crystal may be unstable against one.", "The crystal's relaxation moved far from the starting structure.", "Through its 6 Cl, Tl shares edges with 9 Tl and 2 In, and corners with 5 Tl (Tl–Cl–Tl 137 to 177°) and 2 In. Through its 5 Cl, In shares edges with 8 Tl, and corners with 8 Tl.", "No moments survive from a start with parallel spins.", "The band gap is direct, at the zone-boundary point k = (0.5, 0, 0.5). Here k is in the reciprocal axes of the conventional cell."], "on_the_method": {"known_error": "On compounds with a large volume per atom in our tests, it missed measured formation enthalpies by 0.06 eV per atom and volumes by 1.7% on average. Its competing phases and elements may have used any of our builds. Put on one zero, their energies agreed within 0.13 meV per atom in nine of ten, but about one magnetic run in fifty ended in another state."}}, "run_times": {"relaxation_and_ground_state": ["The learned potential PET-MAD, first guess at the structure, which DFT may not use (10 atoms): 12 s on 4 vCPUs (AMD EPYC).", "Our DFT code, r²SCAN+rVV10 single point, 3 runs (10 atoms): from 9 s (3×3×3 k-mesh) to 21 s (32 k-points, spin-polarised) on 4 vCPUs (Intel Xeon), summing to 44 s.", "Our DFT code, r²SCAN+rVV10 relaxation, 3 runs (10 atoms): from 11 s (3×3×3 k-mesh, 6 steps) to 27 s (32 k-points, 7 steps) on 4 vCPUs, summing to 51 s.", "Our DFT code, r²SCAN+rVV10 relaxation (10 atoms, 160 k-points, 2 steps): 13 s on 16 vCPUs (Intel Xeon).", "Our DFT code, r²SCAN+rVV10 single point with band energies (10 atoms, 32 k-points, bands at 46 k-points): 16 s on 16 vCPUs (Intel Xeon).", "Our DFT code, r²SCAN+rVV10 single point with band energies, 2 runs (10 atoms, 32 k-points): 23 s (bands at 23 k-points) and 29 s (bands at 15 k-points) on 4 vCPUs (Intel Xeon).", "Our DFT code, r²SCAN+rVV10+SOC single point with band energies, 2 runs (10 atoms, 3×3×3 k-mesh): 10 s (bands at 10 k-points) and 10 s (with a search for the band edges over many further k-points) on 16 vCPUs (Intel Xeon).", "Together these used 24 vCPU-minutes."]}}